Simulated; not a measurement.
{"formula": "Nb10Si6C", "space_group": "P-31m", "property": "surface energy and work function", "of": {"face": "(0 0 0 1)", "termination": "half a plane of Nb, with Nb3Si3 at 1.30 Å beneath it as cut"}, "method": {"name": "r²SCAN on a slab", "program": "dft", "known_error": "In our r²SCAN tests, work functions were 0.2 eV too low on average and up to 0.7 (37 faces of 16 crystals), and five elements' mean surface energies within 21% of measurement; compounds' are untested."}, "notes": ["The surface stress is rough: in our test on one face of a metal, it went from 0.8 to 1.9 N/m with the mesh and the thickness.", "The cut leaves half of one plane on each side, and a face that ends in a whole plane can have very different values.", "The cut breaks 28.2 Nb–Nb (2.62 to 3.25 Å) and 24.2 Nb–Si (2.64 to 2.87 Å) bonds per nm², for the two new faces together.", "The slab is bare and stoichiometric. A learned potential (PET-OMat) chose its cut and starting positions, from which r²SCAN relaxed it. A reconstruction may have been missed, and no other thickness was tried."], "structure": {"cell": {"a": 7.566, "c": 5.248}, "sites": [["Nb", "2c", "1/3", "2/3", 0], ["Nb", "2d", "1/3", "2/3", 0.5], ["Nb", "6k", 0.2415, 0, 0.2441], ["Si", "6k", 0.3998, 0, 0.7412], ["C", "1a", 0, 0, 0]], "relaxed_in": "r²SCAN", "starting_structure": "a guess, made by putting other elements into another crystal's structure, and relaxing or resizing it with learned potentials", "slab": {"atoms": 34, "thickness_A": 10.5, "surface_cell": {"a": 7.57, "b": 7.57, "gamma": 120.0}}}, "values": {"surface_energy_J_per_m2": 2.12, "work_function_eV": 3.44, "tensile_surface_stress_averaged_over_directions_N_per_m": 2.3, "outer_atoms_move_out_from_slab_middle_A": {"Nb": -0.09}}, "ground_state": {"method": "r²SCAN", "program": "dft", "energy_above_hull_meV_per_atom": 0, "magnetic_order": "none"}, "notes_on_the_results": {"notes": ["Another cut of this face gives 2.19 J/m², as the mean of its two sides."]}, "run_times": {"this_property": ["The learned potential PET-OMat, first guess at the structure, which DFT may not use (17 atoms): 13 s on 4 vCPUs (AMD EPYC).", "The learned potential PET-OMat, screening and relaxations of candidate slabs, 3 runs (at most 112 atoms): from 65 s (1 face) to 3.7 min (13 faces) on 16 vCPUs (AMD EPYC), summing to 6.4 min.", "r²SCAN relaxation in a fixed cell, 4 runs (cell with vacuum): from 12 s (34 atoms, 25 k-points, 6 steps) to 67 s (51 atoms, 20 k-points, 7 steps) on 16 vCPUs (AMD EPYC), summing to 2.2 min.", "r²SCAN single point, 7 runs: from 14 s (17 atoms, 832 k-points) to 62 s (51 atoms, 48 k-points, cell with vacuum) on 16 vCPUs (AMD EPYC), summing to 4.3 min.", "Together these used 3.5 vCPU-hours.", "These runs were for 4 cuts of its faces together."]}}